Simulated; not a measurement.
{"formula": "Li8Ta2O9", "space_group": "P-1", "property": "point defect", "of": {"defect": "W on Ta's site", "site": ["Ta", "2i", 0.2427, 0.129, 0.6391]}, "method": {"name": "r²SCAN supercell at one k-point, searched from several starting structures in PBEsol, relaxed in VASP, given its energies by single points in our DFT code, corrected for its size, and set against HSE06's band edges", "program": "VASP 6.6.1 for the supercells' structures, with our DFT code for their energies, our DFT code for the band edges and the permittivity, our DFT code for the search for higher spins, and pydefect 0.10.1 for the correction", "known_error": "Twenty donors' levels were 0.15 eV from measured ones on average, but the seven deeper than 0.1 eV were 0.4 off and the worst 1.4; formation energies were 0.5 eV off for Schottky and Frenkel pairs, nearly all in halides, and a like calculation of neutral oxygen vacancies was 0.8 eV off. All those tests but the oxygen vacancies' had VASP's energies for the supercells, and not our DFT code's. For those energies the cells weren't relaxed again in our DFT code, which would usually change the energies only slightly. A capture's relaxation and emission peak are more sensitive to that."}, "notes": ["Spin–orbit coupling is left out, though it is strong in the 5d shell of W, so any level or spin that involves that shell is less sure.", "The remaining notes are on the crystal's structure and ground state.", "In a wide-gap oxide of Ti, V, Nb, Ta, Mo or W, the gap in r²SCAN is typically 0 to 15% below the measured edge of absorption, by our tests."], "caution": "Some of these results are doubtful; see the notes after them.", "values": {"host_band_gap_eV": 5.57, "stable_charges": [1, 0, -1, -2], "transition_levels": [{"charges": "+1/0", "above_valence_band_eV": 4.3, "below_conduction_band_eV": 1.26}, {"charges": "0/-1", "above_valence_band_eV": 5.03, "below_conduction_band_eV": 0.54}, {"charges": "-1/-2", "above_valence_band_eV": 5.15, "below_conduction_band_eV": 0.42}], "formation_energy_with_fermi_level_at_valence_band_top_eV": {"+1": -3.46, "0": 0.85, "-1": 5.88, "-2": 11.02, "-3": 16.84}, "formation_energy_with_fermi_level_in_mid_gap_eV": -0.67, "growth_for_these_energies": {"favours_the_defect": "most", "chemical_potentials_from_elements_at_0_K_eV": {"W": 0.0, "Ta": -2.9}, "in_equilibrium_with": ["elemental W", "solid Li₄WO₅ (structure by analogy)", "solid Li₆WO₆ from OQMD"]}, "unpaired_electrons": {"+1": 0, "0": 1, "-1": null, "-2": 1}, "capture_of_a_carrier": {"charge_before": 0, "captures": "hole", "zero_phonon_line_eV": 4.3, "relaxation_energy_eV": null, "mean_phonon_energy_meV": null, "huang_rhys_factor": null, "classical_barrier_to_nonradiative_capture_eV": null, "emission_peak_if_radiative_eV": null, "emission_width_at_300_K_eV": null}}, "structure": {"cell": {"a": 5.846, "b": 8.753, "c": 15.172, "alpha": 87.21, "beta": 79.21, "gamma": 70.63}, "sites": [["Li", "2i", 0.0259, 0.1259, 0.0415], ["Li", "2i", 0.0695, 0.6217, 0.4637], ["Li", "2i", 0.0909, 0.878, 0.7354], ["Li", "2i", 0.0976, 0.4095, 0.1404], ["Li", "2i", 0.1726, 0.6242, 0.237], ["Li", "2i", 0.1753, 0.8704, 0.5369], ["Li", "2i", 0.2061, 0.3729, 0.9603], ["Li", "2i", 0.242, 0.9095, 0.3479], ["Li", "2i", 0.287, 0.6269, 0.0493], ["Li", "2i", 0.2897, 0.3757, 0.764], ["Li", "2i", 0.3292, 0.1295, 0.4459], ["Li", "2i", 0.3716, 0.8388, 0.1587], ["Li", "2i", 0.4188, 0.379, 0.5219], ["Li", "2i", 0.4405, 0.877, 0.9794], ["Li", "2i", 0.4481, 0.1237, 0.2623], ["Li", "2i", 0.4727, 0.6602, 0.6468], ["Ta", "2i", 0.0077, 0.375, 0.3487], ["Ta", "2i", 0.1403, 0.1231, 0.8558], ["Ta", "2i", 0.2427, 0.129, 0.6391], ["Ta", "2i", 0.391, 0.6254, 0.8543], ["O", "2i", 0.0223, 0.355, 0.857], ["O", "2i", 0.0361, 0.1384, 0.5549], ["O", "2i", 0.0408, 0.874, 0.2524], ["O", "2i", 0.1021, 0.3766, 0.6591], ["O", "2i", 0.1005, 0.6351, 0.9401], ["O", "2i", 0.1304, 0.1434, 0.3433], ["O", "2i", 0.1459, 0.8889, 0.0632], ["O", "2i", 0.194, 0.6238, 0.7496], ["O", "2i", 0.205, 0.3852, 0.4359], ["O", "2i", 0.2641, 0.8733, 0.8414], ["O", "2i", 0.277, 0.6128, 0.5605], ["O", "2i", 0.3088, 0.3724, 0.247], ["O", "2i", 0.3413, 0.1117, 0.9426], ["O", "2i", 0.3591, 0.8968, 0.6425], ["O", "2i", 0.4217, 0.1255, 0.7501], ["O", "2i", 0.4231, 0.3627, 0.0569], ["O", "2i", 0.4753, 0.8556, 0.441], ["O", "2i", 0.4886, 0.6056, 0.1559]], "relaxed_in": "r²SCAN", "starting_structure": "a guess, made by putting other elements into another crystal's structure, and relaxing or resizing it with learned potentials"}, "ground_state": {"method": "r²SCAN", "program": "our DFT code", "energy_above_hull_meV_per_atom": 0, "magnetic_order": "none"}, "notes_on_the_results": {"notes": ["Charges from +1 to −3 were calculated, in a supercell of 152 atoms whose images lie 8.8 Å apart. There, at one mean-value k-point, away from Γ, VASP relaxed 22 defect structures with PBEsol, and then, with r²SCAN, the best at each charge that the defect held. A relaxation stops, often at its first step in the second functional, once it is predicted to gain under 4 meV more in the first or 8 meV in the second, and that gain is counted. One that runs out of steps may have up to 50 meV left. The size correction (after Kumagai and Oba) uses a static permittivity of 15.5 to 18.0 by axis. Of three sites it is on the one that is lowest at a charge of +1, by 0.04 and 0.11 eV in PBEsol. Its other charges were started only there, and on another site its levels may differ. Of the four sites that Ta has, only three were calculated.", "Aligned by the mean electrostatic potential, HSE06's valence-band top lies 0.77 eV below r²SCAN's, and its conduction-band bottom 0.31 eV above r²SCAN's, whose gap is 4.49 eV with the supercell's settings. These values leave out spin–orbit coupling, which narrows the ground state's gap by 0.03 eV. Unless it is said below, a deep level stays put while those edges move, so its depth changes by that edge's shift.", "The formation energies and levels are from single points in our DFT code with r²SCAN, at the same k-point, on the structures that VASP relaxed: the perfect cell's and the defect's at charges of +1, 0, −1, −2 and −3. The elements' energies are our DFT code's too, as the chemical potentials are. The structures, the spins, the orbitals that decide which states count and the relaxation that follows a capture are VASP's. So are r²SCAN's own gap and band edges above, and the energy by which the perfect crystal traps a carrier, which therefore compares only roughly with the energies here.", "At a charge of +1, it has 6 O at 1.84 to 2.08 Å, where Ta had 6 O at 1.90 to 2.14 Å. At a charge of 0, with one unpaired electron and 79% of the atoms' spin on one W, it has 6 O at 1.84 to 2.14 Å, where Ta had 6 O at 1.90 to 2.14 Å. At a charge of −1, with two unpaired electrons and 75% of the atoms' spin on one W, it has 6 O at 1.94 to 2.18 Å, where Ta had 6 O at 1.90 to 2.14 Å. At a charge of −2, with one unpaired electron and 70% of the atoms' spin on one W, it has 6 O at 1.94 to 2.12 Å, where Ta had 6 O at 1.90 to 2.14 Å, and lies 0.3 Å off the site.", "Where a closed shell's last filled and first empty orbitals lay close in energy and were at least partly localised, our DFT code relaxed it in r²SCAN both without spin and as a triplet. For the charge of −3, where they lay 0.36 eV apart, the triplet was then relaxed in VASP too, and there it lies 0.02 eV higher than the closed shell. So the spin at −3 is unsure in r²SCAN. No state with opposed spins and no net moment was sought.", "At a charge of 0 the defect can capture a hole from the valence-band top, which frees 4.30 eV. The energy that the atoms then give to phonons is too sensitive to the small forces that were left on the initial structure, so it isn't given, and nor is what follows from it. Any error in HSE06's gap passes into these energies. Transitions within W's own d or f shells weren't calculated. The hole is taken from its band's edge, though by this method it first traps itself in this crystal, by 0.93 eV, which would lower the zero-phonon line by as much.", "Where W has a partly filled d or f shell, its levels are less sure, since r²SCAN misplaces such a shell. The spin isn't settled, since with no unpaired electrons the charge of −1 lies only about 0.04 eV higher than with two.", "O₂ is taken as no richer than at 1000 K and 1 bar, and all else is at 0 K. With the Fermi level less than 3.46 eV above the valence-band top, or less than 0.05 eV below the conduction-band bottom, its energy is below zero, so it would form until it had pushed the Fermi level back.", "By this method, the last electron at a charge of −2 is bound hardly more deeply, if at all, than one that traps itself in the perfect crystal, which gains 0.37 eV with its self-interaction avoided. So it may belong or pass to the host, and that charge may not be stable. The charge −1 is stable by only 0.06 eV, which is within this method's error, so it may not be stable at all. Each charge's spin was chosen at a k-point that splits degenerate levels, and in PBEsol unless another came close there or a triplet was run as above, so a higher one may be the true one. Only the nearest neighbours are listed, so longer bonds may be left out. In such a compound of Ta, HSE06's gap may be too wide as well as too narrow, and the levels' depths err with it. The edges' error also passes into the formation energies of charged states, and of those with a shallow or localised carrier."]}, "run_times": {"this_property": ["Our DFT code, r²SCAN single point (76 atoms, 16 k-points): 16 s on 16 vCPUs (AMD EPYC).", "Our DFT code, r²SCAN single point, 6 runs (152 atoms, 1 k-point): from 58 s to 2.4 min (spin-polarised) on 4 vCPUs (Intel Xeon), summing to 11 min.", "Our DFT code, HSE06 single point with band energies (76 atoms, 12 k-points, bands at 6 k-points): 6.6 min on 32 vCPUs (AMD EPYC).", "Our DFT code, r²SCAN single point with band energies (76 atoms, 30 k-points, bands at 4 k-points): 20 s on 16 vCPUs (AMD EPYC).", "Our DFT code, r²SCAN DFPT Γ-point phonons, permittivity and Born charges with their ground state (76 atoms, 16 k-points, further k-points of its own for the field's response): 7.3 min on 16 vCPUs (AMD EPYC).", "pydefect, finite-size charge corrections, 28 runs: 2 to 5 s each on 4 vCPUs, summing to 92 s.", "Our DFT code, r²SCAN relaxation of a supercell's atoms, to compare its spins, 2 runs (152 atoms, 1 k-point): 2.6 min (2 steps) and 9.4 min (spin-polarised, 4 steps) on 4 vCPUs (Intel Xeon).", "Its runs, timed or not, include those on the perfect crystal, and any on an element, but not those behind its hull of competing phases."]}}